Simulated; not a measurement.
{"formula": "La10OSe14", "space_group": "I4_1/acd", "property": "a calculation that gave no result", "of": "the gap in a hybrid made for molecules, with unscreened exchange at long range", "method": {"name": "a long-range corrected hybrid, starting from the crystal as relaxed in r²SCAN+rVV10", "program": "The DFT code for the ground state", "settings": {"hybrid": "CAM-B3LYP"}, "in_general": "CAM-B3LYP (Yanai et al., 2004) and LC-ωPBE (Vydrov and Scuseria, 2006) lack a crystal's screening. Spin–orbit coupling and zero-point motion are left out. Allowing for those, in our tests CAM-B3LYP's gaps were 1 to 3 eV too wide in semiconductors and main-group oxides, and LC-ωPBE's 4 to 5, reaching 5 and 7 with partly filled d shells. CAM-B3LYP was within about 1 eV in alkali halides and alkaline-earth fluorides. The DFT code gives the levels and the moments. Our own scripts find the band edges, taking levels between the k-mesh's points from a like hybrid of shorter range."}, "notes": ["Its times may leave out other runs that it had begun."], "structure": {"origin_choice": 2, "cell": {"a": 15.925, "c": 21.052}, "sites": [["La", "16f", 0.1336, 0.3836, 0.125], ["La", "32g", 0.0049, 0.3795, 0.31], ["La", "32g", 0.1298, 0.0273, 0.0472], ["O", "8a", 0, 0.25, 0.375], ["Se", "16e", 0.3545, 0, 0.25], ["Se", "32g", 0.0223, 0.1186, 0.5013], ["Se", "32g", 0.0387, 0.0713, 0.1719], ["Se", "32g", 0.1575, 0.071, 0.9073]], "relaxed_in": "r²SCAN+rVV10", "starting_structure": "a measured one from the Crystallography Open Database"}, "notes_on_the_results": {"notes": ["For this cell, the quick way to the hybrid's levels needs more memory than its run had here, and the other way might outlast the hours that it's given."]}, "run_times": {"this_calculation": ["The DFT code, check of an input that wasn't run, unfinished: 28 s on 32 vCPUs (AMD EPYC)."]}}